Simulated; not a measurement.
{"formula": "Hf4Co3Cu", "space_group": "Pmm2", "property": "plasma frequency and Fermi velocity", "method": {"name": "r²SCAN", "program": "The DFT code and BoltzTraP2 26.3.1", "known_error": "In our tests on 28 metals, its plasma frequencies missed the measured ones by 13% in the median and were mostly too high, most of all in the magnets Fe and FeSn, at 1.7 and 2.6 times the measured."}, "notes": ["BoltzTraP2 interpolated the bands from 1008 irreducible k-points. The sums over the Fermi surface are at 300 K, without spin–orbit coupling. The plasma frequency is Drude's, unscreened. All electrons are taken to have one mean free path λ, which isn't calculated. Correlations that make electrons heavier are left out.", "These are the figures of the magnetic order that is given, and can change much with that order.", "The remaining notes are on the crystal's structure and ground state.", "r²SCAN puts the magnetic metals Cr, Fe and Co too low in energy beside many of their compounds, so one that has been made can seem unstable, most of all where that element is among its competing phases.", "r²SCAN can give a metal moments that are too large, or that the real one lacks, and can choose the wrong order."], "values": {"plasma_frequency_eV": 2.66, "rms_fermi_velocity_1e5_m_per_s": 2.57, "resistivity_times_mean_free_path_1e-16_ohm_m2": 19.9, "lowest_plasma_frequency_eV": 2.04, "highest_plasma_frequency_eV": 3.36, "resistivity_times_mean_free_path_along_best_axis_1e-16_ohm_m2": 12.9, "resistivity_times_mean_free_path_along_worst_axis_1e-16_ohm_m2": 33.2}, "structure": {"cell": {"a": 3.171, "b": 4.181, "c": 9.679}, "sites": [["Hf", "1a", 0, 0, 0], ["Hf", "1b", 0, 0.5, 0.294], ["Hf", "1c", 0.5, 0, 0.5052], ["Hf", "1d", 0.5, 0.5, 0.7771], ["Co", "1a", 0, 0, 0.7332], ["Co", "1b", 0, 0.5, 0.5581], ["Co", "1c", 0.5, 0, 0.2238], ["Cu", "1d", 0.5, 0.5, 0.0651]], "relaxed_in": "r²SCAN", "starting_structure": "a calculated one from the Alexandria database"}, "ground_state": {"method": "r²SCAN", "program": "dft", "energy_above_hull_meV_per_atom": 97, "magnetic_order": "antiferromagnetic"}, "notes_on_the_results": {"notes": ["The plasma frequency is 3.36 eV along b, 2.39 along a and 2.04 along c, with a root mean square of 2.66. On their own k-mesh, these sums have 0.66 states per eV and atom at the Fermi level.", "The resistivity times λ is 12.9 × 10⁻¹⁶ Ω m² along b, 23.1 along a and 33.2 along c, with a harmonic mean of 19.9."]}, "run_times": {"this_property": ["r²SCAN single point with band energies, 10 runs (16 atoms, 352 k-points, spin-polarised): from 96 s (bands at 70 k-points) to 4.2 min (bands at 320 k-points) on 16 vCPUs (AMD EPYC), summing to 31 min.", "BoltzTraP2, band interpolation and Boltzmann transport, 4 runs (16 atoms): from 5 s (20 bands, 70 irreducible k-points) to 11 s (22 bands, 1,008 irreducible k-points) on 4 vCPUs (Intel Xeon), summing to 27 s.", "Together these used 8.3 vCPU-hours."]}}